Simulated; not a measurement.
{"formula": "CdBeTe2", "space_group": "I-42d", "property": "point defect", "of": {"defect": "Li on Cd's site"}, "method": {"name": "DD-RSH-CAM supercell at one k-point, with the atoms held where r²SCAN+rVV10 left them after a search in PBEsol, and corrected for its size", "program": "VASP 6.6.1, with our DFT code for the band gap and the permittivities, and pydefect 0.10.1 for the correction", "known_error": "Four deep acceptors' levels were 0.4 to 1.2 eV deeper than measured."}, "notes": ["Charges from +1 to −1 were calculated, in a supercell of 48 atoms whose images lie 11.4 Å apart. There, at one mean-value k-point, away from Γ, VASP relaxed seven defect structures with PBEsol, and then, with r²SCAN+rVV10, the best at each charge that the defect held. A relaxation stops, often at its first step in the second functional, once it is predicted to gain under 4 meV more in the first or 8 meV in the second, and that gain is counted. One that runs out of steps may have up to 50 meV left. The size correction (after Kumagai and Oba) uses a static permittivity of 9.6 to 10.0 by axis.", "Only the nearest neighbours are listed, so longer bonds may be left out.", "A shallow level's depth isn't the hybrid's own, since the model takes its mass and permittivity from the study in r²SCAN.", "The remaining notes are on the crystal's structure and ground state.", "The gap in r²SCAN+rVV10 is typically 20 to 30% too narrow, by our tests.", "With spin–orbit coupling a gap in r²SCAN+rVV10 is usually too narrow, so it needn't be nearer the real one than the gap without."], "caution": "Some of these results are doubtful; see the notes after them.", "structure": {"cell": {"a": 6.141, "c": 11.774}, "sites": [["Cd", "4a", 0, 0, 0], ["Be", "4b", 0, 0, 0.5], ["Te", "8d", 0.3002, 0.25, 0.125]], "relaxed_in": "r²SCAN+rVV10", "starting_structure": "a calculated one from the Alexandria database"}, "values": {"host_band_gap_eV": 3.01, "stable_charges": [0, -1], "transition_levels": [{"charges": "0/-1", "above_valence_band_eV": 0.06, "below_conduction_band_eV": 2.95, "kind": "shallow acceptor"}]}, "ground_state": {"method": "r²SCAN+rVV10", "program": "our DFT code", "energy_above_hull_meV_per_atom": 18, "magnetic_order": "none"}, "notes_on_the_results": {"notes": ["VASP then ran DD-RSH-CAM on two of the defect's structures and on the perfect cell, with the atoms held. Those are the states that were stable in r²SCAN or might become so, and the hybrid hasn't tested any other charge. The valence-band top is the perfect cell's highest level, moved by r²SCAN's step from its k-point to the true top, and the gap of 3.0 eV is DD-RSH-CAM's by our DFT code. These values leave out spin–orbit coupling, which narrows the ground state's gap by 0.26 eV. DD-RSH-CAM's share of exact exchange falls from 100% at short range to 14% at long range, which is the inverse of the crystal's electronic permittivity, and is half way between at 0.4 Å.", "As the Fermi level rises through the gap, the defect's charge goes from 0 to −1. (0/−1) is shallow: no deeper state of its hole was found, and a hydrogen-like model with a calculated band mass of 0.41 free-electron masses binds it by roughly 0.056 eV. No positive state was found to be stable in the gap.", "Counting from the valence-band top, the study from r²SCAN+rVV10's energies, in HSE06's gap of 2.7 eV, has (0/−1) shallow, about 0.056 eV from the valence-band top by a hydrogen-like model.", "At a charge of −1, it has 4 Te at 2.73 Å, where Cd had 4 Te at 2.81 Å.", "In DD-RSH-CAM some of the charge is in a band at a charge of 0, so that state is left out.", "These further numbers aren't settled. A state at a charge of 0 isn't counted, since some of the charge is in a band. If it is counted, then by DD-RSH-CAM's own states, at 0 and −1, (0/−1) lies 0.25 eV above the valence-band top. The energy of so spread a hole depends on the cell. At its one k-point, the perfect crystal's highest filled level lies 0.20 eV below the valence-band top, and the hole gains up to 0.23 eV by exchange with itself."]}, "run_times": {"this_property": ["Our DFT code, r²SCAN DFPT permittivity and Born charges with their ground state (8 atoms, 75 k-points, further k-points of its own for the field's response): 21 s on 16 vCPUs (AMD EPYC).", "Our DFT code, RPA@r²SCAN dielectric matrix at one q-point with its ground state (8 atoms, 4 k-points, 926 empty bands, 150 eV screening cutoff): 20 s on 16 vCPUs (AMD EPYC).", "Our DFT code, DD-RSH-CAM single point (8 atoms, 75 k-points): 44 s on 16 vCPUs (AMD EPYC).", "Our DFT code, DD-RSH-CAM's screened stand-in single point with band energies (8 atoms, 75 k-points, bands at 3 k-points): 1.7 min on 16 vCPUs (AMD EPYC).", "Our DFT code, r²SCAN single point, 2 runs (8 atoms): 7 s (75 k-points) and 13 s (200 k-points) on 4 vCPUs (AMD EPYC).", "Our DFT code, r²SCAN single point with band energies, 3 runs (8 atoms, 75 k-points): from 10 s (bands at 9 k-points) to 19 s (bands at 49 k-points) on 4 vCPUs (AMD EPYC), summing to 39 s.", "Our DFT code, HSE06 single point with band energies (8 atoms, 75 k-points, bands at 3 k-points): 84 s on 16 vCPUs (AMD EPYC).", "Our DFT code, r²SCAN single point with band energies (8 atoms, 5×5×5 k-mesh, bands at 4 k-points): 8 s on 4 vCPUs (AMD EPYC).", "Our DFT code, r²SCAN DFPT Γ-point phonons, permittivity and Born charges with their ground state (8 atoms, 75 k-points, further k-points of its own for the field's response): 38 s on 16 vCPUs (AMD EPYC).", "pydefect, finite-size charge corrections, 7 runs: 2 s each on 4 vCPUs (Intel Xeon), summing to 14 s.", "Its runs, timed or not, include those on the perfect crystal, and the semilocal search for the defect's structures."]}}